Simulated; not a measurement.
{"step": "NH3* → NH2* + H*", "covered_by": "O*, 12 in the cell, or 10.7 a nm²", "face": "Mo(110)", "about": "Part of a network of reactions for the thermal atomic layer deposition of Mo on itself. The slab was cut from the crystal at rev-vdW-DF2's lattice (a = 3.149 Å), and is 6.7 Å thick, with its lowest 50% of atoms held. In rev-vdW-DF2's tests of this slab with Cl, CO and an adatom, a finer k-mesh than the energies' moved an energy of adsorption by up to 0.03 eV (1.5%), a wider cell (where the site was the same) by 0.02 eV (0.8%), and more held layers by 0.02 eV (0.9%), where the percentages are of those energies' mean size. ", "method": "Plane-wave PAW DFT in our DFT code. rev-vdW-DF2 made the structures and vibrations, from starts that learned potentials proposed, and r²SCAN+rVV10, optB88-vdW and RPBE are single points on those structures. optB88-vdW is close kin to rev-vdW-DF2, so their agreement shows little. RPBE has no dispersion, so it binds large fragments too weakly, to the slab and to each other. A star marks what is adsorbed. Energies are electronic, with no zero-point energy unless they say so. PET-MAD ran with D3 dispersion. The slab is Mo64, with its lowest 32 atoms held, in a cell of 1.12 nm² by 22.5 Å, with a dipole correction. Its k-mesh is 2×2 shifted for structures and 3×3 for energies, which are extrapolated from a Gaussian smearing of 0.2 eV. Each energy had a search for lower electronic states. rev-vdW-DF2's also tested for a magnet, and the other methods have spin only where it found one. In a bond or a structure the slab's atoms are marked (s) and the layer's (l), and z is from the slab's highest atom under the layer alone. Atoms count as bonded within 1.22 times the sum of their covalent radii plus 0.1 Å, and hollows of different stacking aren't told apart. Wavenumbers are with the slab held still, so by the reduced mass the stretch of a bond to one of its atoms is too low, by up to about half where that atom is much the lighter. The layer is held still too, so the stretch of a heavy atom's bond to one of its light atoms can be several times too low. The layer's copies are spectators, and whatever the equation names is added to them. Every structure has that same count, which stay whole on the slab but are arranged anew, and its energy is taken against the layer alone, as its own search arranged it, which needn't be the lowest way. What is added can squeeze the spectators into the rest of a small cell, which can cost more than on a wide face at this coverage. Only a metal atom that is added, bare or in a complex, may bond to spectators, and not if one of its ligands is their like. Any other bond to one counts as another species, and so as another step. Whether such a layer would form, or last at a process's temperature, isn't tested here. Each reactant and product is at its lowest found, in a cell of its own with the whole layer.", "the_layer_alone_in_rev-vdW-DF2": {"copies_by_their_bonds": {"O to 3 Mo": 11, "O to 4 Mo": 1}}, "search": "The learned potential PET-MAD began 18 scans and 40 guesses with the bonds half made, tried tops in 112 further arrangements of the spectators, and refined the lowest. DFT tried 3 of its lowest paths, and a lower one may exist. Moves between sites, of the spectators too, are taken to be faster than the step.", "known_errors": ["Against 15 barriers of small molecules on Ru, Rh, Ir and NiAl, derived from measurements (three are those of functionals that match molecular beams, one of them RPBE), the mean absolute error was 0.41 eV (46% of the mean size) in rev-vdW-DF2, 0.50 (55%) in r²SCAN+rVV10, 0.35 (39%) in optB88-vdW and 0.16 (18%) in RPBE. On average rev-vdW-DF2 put the 7 from the gas 0.56 eV (77%) too low, the 5 splittings on the surface 0.29 eV (31%) too low and the 3 recombinations 0.28 eV (22%) too high. In rev-vdW-DF2, 29 differences between them of over 0.2 eV (0.87 on average) were 58% off, and 86% had the right sign. So rev-vdW-DF2 missed our pass mark (0.2 eV and 25%, with differences under 50% off and 85% right in sign). RPBE met it. Trends between faces are barely tested. No measured case had a halogen, a precursor or a large ligand, or was on Mo or a silicide.", "That check is of clean faces. Among spectators only two values were checked, water's binding among O on Ru and CO's barrier to burning among O on Rh (with 0.44 of a layer, against the measured 0.5), and the mean absolute error was 0.18 eV (20% of the mean size) in rev-vdW-DF2, 0.33 (37%) in r²SCAN+rVV10, 0.18 (21%) in optB88-vdW and 0.27 (30%) in RPBE. These are too few for a pass.", "A lower arrangement may exist. A fragment that is no step's reactant has seldom had such a start.", "Of 161 random states and tops on covered faces, a search twice as long from another seed found one lower by over 0.1 eV for 29 (18%), by 1.12 eV at most, and only a higher one for 25. It found one for 1 of the 2 that had none.", "In 14 random cases with no spin in the narrower cells, VASP's r²SCAN+rVV10 gave the saddles' heights over their two ends within 0.008 eV of this program's on average (1.0% of their mean size), and 0.04 eV at worst."], "outcome": "The top is a saddle that was converged on DFT's forces, with a negative curvature along its mode. DFT relaxations from its two sides gave the structures before and after it. Those could stop at 0.05 eV/Å, so either may be a shelf and no true minimum.", "top_above_the_reactants_eV": {"covered": {"rev-vdW-DF2": 1.2, "r²SCAN+rVV10": 1.19, "optB88-vdW": 1.27, "RPBE": 1.39, "range": "0.20 eV, 16% of their mean size (0.08 eV without RPBE)"}, "clean": {"rev-vdW-DF2": 0.76, "r²SCAN+rVV10": 0.78, "optB88-vdW": 0.82, "RPBE": 0.92}}, "top_above_the_free_molecule_eV": {"covered": {"rev-vdW-DF2": -0.18, "r²SCAN+rVV10": -0.25, "optB88-vdW": -0.12, "RPBE": 0.56, "range": "0.81 eV, 292% of their mean size (0.13 eV without RPBE)", "signs": "differ, but only by RPBE's"}, "clean": {"rev-vdW-DF2": -0.35, "r²SCAN+rVV10": -0.44, "optB88-vdW": -0.3, "RPBE": 0.26}}, "top_above_the_products_eV": {"covered": {"rev-vdW-DF2": 1.5, "r²SCAN+rVV10": 1.6, "optB88-vdW": 1.49, "RPBE": 1.44, "range": "0.16 eV, 11% of their mean size (0.11 eV without RPBE)"}, "clean": {"rev-vdW-DF2": 1.59, "r²SCAN+rVV10": 1.68, "optB88-vdW": 1.64, "RPBE": 1.57}}, "reaction_energy_eV": {"covered": {"rev-vdW-DF2": -0.29, "r²SCAN+rVV10": -0.4, "optB88-vdW": -0.22, "RPBE": -0.05, "range": "0.35 eV, 146% of their mean size (0.18 eV without RPBE)", "signs": "agree"}, "clean": {"rev-vdW-DF2": -0.83, "r²SCAN+rVV10": -0.9, "optB88-vdW": -0.82, "RPBE": -0.65}}, "rise_of_the_top_from_the_clean_face_eV": {"rev-vdW-DF2": 0.18, "r²SCAN+rVV10": 0.18, "optB88-vdW": 0.18, "RPBE": 0.3, "range": "0.12 eV, 57% of their mean size (0.00 eV without RPBE)", "signs": "agree"}, "rates": {"about": "By transition-state theory, at kT/h over the highest in free energy of the top and the two sides, with no tunnelling, diffusion or count of equivalent paths. Where two fragments meet, a constant is per site, and is to be multiplied by both coverages. The adsorbate's atoms vibrate harmonically on a rigid slab, with imaginary modes and those under 50 cm⁻¹ raised to that, which understates the entropy of what is loosely bound. They leave out the layer's own vibrations and the entropy of its arrangements.", "°C": [200, 300, 400], "forward": {"rev-vdW-DF2_zero_point_change_to_the_top_eV": -0.16, "rev-vdW-DF2_prefactor_over_the_top_at_300_°C_per_s": "1.6e+12", "log10_rate_constant_per_s": {"rev-vdW-DF2": [1.1, 3.1, 4.4], "r²SCAN+rVV10": [1.2, 3.2, 4.5], "optB88-vdW": [0.4, 2.5, 3.9], "RPBE": [-0.9, 1.4, 3.0], "range": [2.1, 1.8, 1.5], "range_without_RPBE": [0.8, 0.7, 0.6]}}, "backward": {"rev-vdW-DF2_zero_point_change_to_the_top_eV": -0.03, "rev-vdW-DF2_prefactor_over_the_top_at_300_°C_per_s": "1.1e+13", "log10_rate_constant_per_s": {"rev-vdW-DF2": [-2.7, 0.1, 2.1], "r²SCAN+rVV10": [-3.7, -0.8, 1.3], "optB88-vdW": [-2.6, 0.2, 2.1], "RPBE": [-2.1, 0.6, 2.5], "range": [1.6, 1.4, 1.2], "range_without_RPBE": [1.1, 1.0, 0.8]}}, "from_the_gas": {"about": "Of an ideal gas that is trapped at every collision, and then either leaves or takes this step, on 15 sites a nm². It assumes a free way to where the path begins, which may be a ready hole in the layer, so the real chance may be orders of magnitude lower.", "collisions_per_site_and_s_at_10_Pa": [20000.0, 18000.0, 16000.0], "log10_chance_per_collision_if_the_way_in_is_free": {"rev-vdW-DF2": [-1.3, -1.7, -1.9], "r²SCAN+rVV10": [-0.6, -1.1, -1.4], "optB88-vdW": [-1.9, -2.2, -2.3], "RPBE": [-9.2, -8.2, -7.4], "range": [8.6, 7.1, 6.0], "range_without_RPBE": [1.3, 1.1, 0.9]}}}, "in_rev-vdW-DF2": {"apart": {"NH3*": "N to 1 Mo", "H*": "H to 2 Mo", "NH2*": "N to 2 Mo"}, "along_the_path": {"before": {"eV_against_the_top_on_the_structures_mesh": -0.83, "parting_N1–H3_Å": 1.03, "bonded": "N to 1 Mo"}, "top": {"eV_against_the_top_on_the_structures_mesh": 0.0, "parting_N1–H3_Å": 1.4, "bonded": "N to 2 Mo; H to 1 Mo"}, "after": {"eV_against_the_top_on_the_structures_mesh": -1.35, "parting_N1–H3_Å": 2.76, "bonded": "N to 2 Mo; H to 3 Mo"}}, "at_the_top": {"bonds_to_the_slab_Å": {"N1–Mo(s)": [2.24, 2.31], "H3–Mo(s)": [1.85]}, "own_bonds_Å": {"N1–H2": 1.03, "N1–H4": 1.03}, "bader_charge_e": -0.2, "bader_charges_e": {"N1": -1.06, "H2": 0.41, "H3": 0.05, "H4": 0.41}, "work_function_eV": {"the_layer_alone": 5.94, "with_it": 5.45}, "wavenumbers_cm-1": "1283i 239 298 449 592 681 895 1032 1496 1620 3283 3369", "to_the_nearest_spectators_Å": ["H3–O(l) 2.42", "N1–O(l) 2.56", "H2–O(l) 2.91"], "structure_Å": "N1 0.00 0.00 1.71; H2 -0.25 -0.85 2.24; H3 1.25 -0.56 1.42; H4 0.09 0.78 2.37; Mo(s) -1.40 0.59 0.07; Mo(s) 1.28 0.39 -0.17; O(l) 0.70 -2.90 1.08; O(l) -0.92 2.31 1.09; O(l) -1.99 -2.87 1.08"}}, "doubts": ["The barrier to getting through the layer from the gas has no estimate here, and may be what limits this step."], "run_times": ["a search for a fragment's layers with the learned potential PET-MAD (89 atoms): 1,288 s on 16 vCPUs (AMD EPYC).", "anneals by molecular dynamics, and relaxations with a learned potential, and not DFT (76 atoms): 125 s on one shared H100.", "relaxations with a learned potential, and not DFT (76 atoms): 2 s on one shared H100.", "rev-vdW-DF2 relaxation of a slab in our DFT code, 5 runs (76 atoms): 40 to 65 s each on 16 vCPUs (AMD EPYC).", "rev-vdW-DF2 single point on a slab in our DFT code, with a search for lower electronic states, 3 runs (76 to 80 atoms): 17 to 399 s each on 16 vCPUs (AMD EPYC).", "a search for a fragment's poses with the learned potential PET-MAD (68 atoms): 48 s on 16 vCPUs (AMD EPYC).", "a search for a step's saddles with the learned potential PET-MAD, 2 runs (68 to 80 atoms): 505 to 737 s each on 16 vCPUs (AMD EPYC).", "a search for a fragment's poses among spectators with the learned potential PET-MAD (80 atoms): 166 s on 16 vCPUs (AMD EPYC).", "rev-vdW-DF2 search for a saddle and its ends in our DFT code, with the learned potential PET-MAD choosing the steps (80 atoms): 784 s on 16 vCPUs (AMD EPYC).", "r²SCAN+rVV10 single point on a slab in our DFT code, with a search for lower electronic states, 2 runs (76 to 80 atoms): 117 to 194 s each on 16 vCPUs (AMD EPYC).", "optB88-vdW single point on a slab in our DFT code, with a search for lower electronic states, 2 runs (76 to 80 atoms): 35 to 44 s each on 16 vCPUs (AMD EPYC).", "RPBE single point on a slab in our DFT code, with a search for lower electronic states, 2 runs (76 to 80 atoms): 31 to 39 s each on 16 vCPUs (AMD EPYC).", "rev-vdW-DF2 force constants of an adsorbate by finite differences in our DFT code (80 atoms): 300 s on 16 vCPUs (AMD EPYC)."]}